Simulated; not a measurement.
{"formula": "Rh17Ge22", "space_group": "I-42d", "property": "Bader charges", "method": {"name": "r²SCAN, with Bader's analysis of the density", "program": "our DFT code", "known_error": "In our tests on over 100 crystals, our DFT code's and VASP's mean charges of an element differed by 0.01 e in the median, and by about 0.3 e at most, in perchlorates, where our DFT code's match a calculation with all the electrons."}, "notes": ["Sites are numbered by element in the order of the structure's list, and are given only where an element's atoms differ by 0.05 e or more.", "A Bader charge is not an oxidation state: in a salt it's usually smaller, and in an alloy it also counts how the atoms share the space.", "Our own script averages the atoms' charges, and gives any maximum of the density on a bond between two like atoms of a non-metal or metalloid to those atoms.", "Electrons between the atoms, as in an electride, count as an atom's unless the density has a maximum there."], "structure": {"cell": {"a": 5.626, "c": 78.716}, "sites": [["Rh", "4a", 0, 0, 0], ["Rh", "8c", 0, 0, 0.0574], ["Rh", "8c", 0, 0, 0.12], ["Rh", "8c", 0, 0, 0.174], ["Rh", "8c", 0, 0, 0.2373], ["Rh", "8c", 0, 0, 0.2932], ["Rh", "8c", 0, 0, 0.3524], ["Rh", "8c", 0, 0, 0.4136], ["Rh", "8c", 0, 0, 0.4683], ["Ge", "8d", 0.3515, 0.25, 0.125], ["Ge", "16e", 0.1495, 0.7253, 0.922], ["Ge", "16e", 0.1527, 0.2111, 0.0322], ["Ge", "16e", 0.157, 0.7014, 0.5129], ["Ge", "16e", 0.1631, 0.1925, 0.4423], ["Ge", "16e", 0.1721, 0.6822, 0.1026]], "relaxed_in": "r²SCAN", "starting_structure": "a calculated one from the Materials Project"}, "values": {"mean_charges_e": {"Rh": -0.5, "Ge": 0.38}, "charges_of_unlike_sites_e": {"Rh1": -0.46, "Rh2": -0.52, "Rh3": -0.49, "Rh4": -0.49, "Rh5": -0.51, "Rh6": -0.47, "Rh7": -0.53, "Rh8": -0.48, "Rh9": -0.5, "Ge1": 0.43, "Ge2": 0.41, "Ge3": 0.39, "Ge4": 0.38, "Ge5": 0.36, "Ge6": 0.36}, "mean_basin_volumes_Å3": {"Rh": 17.1, "Ge": 15.1}}, "ground_state": {"method": "r²SCAN", "program": "our DFT code", "energy_above_hull_meV_per_atom": 14, "magnetic_order": "none"}, "run_times": {"this_property": ["Our DFT code, r²SCAN single point with Bader charges (78 atoms, 81 k-points): 9.6 min on 16 vCPUs (Intel Xeon)."]}}